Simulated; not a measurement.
{"formula": "Y3BiS6", "space_group": "P2_1/m", "property": "band gap", "method": {"name": "HSE06, without phonons or spin–orbit coupling, but for the values that name the coupling", "program": "dft", "known_error": "In our tests on 56 compounds of Tl, Pb or Bi, HSE06 without spin–orbit coupling missed the measured gap by 0.5 eV on average, and was usually too wide."}, "notes": ["HSE06's band edges were sought on its k-mesh, at points where the ground state's bands lie at or near their edges, and where its own levels pointed to a narrower gap. So a place that symmetry doesn't fix is usually taken from those bands, and is only rough.", "The change that spin–orbit coupling makes to the gap is from HSE06 made self-consistent with it.", "In our tests on 16 gaps under 4 eV, HSE06 with the coupling was 0.2 eV narrower than measured on average, and it can be 1 eV narrower in an ionic crystal.", "Coordinates of k are in the reciprocal axes of the conventional cell."], "structure": {"cell": {"a": 11.159, "b": 4.013, "c": 11.349, "beta": 108.99}, "sites": [["Y", "2e", 0.0684, 0.25, 0.1665], ["Y", "2e", 0.3387, 0.25, 0.9179], ["Y", "2e", 0.8288, 0.25, 0.5026], ["Bi", "2e", 0.472, 0.25, 0.3146], ["S", "2e", 0.0188, 0.25, 0.3855], ["S", "2e", 0.1027, 0.25, 0.9366], ["S", "2e", 0.3868, 0.25, 0.5341], ["S", "2e", 0.581, 0.25, 0.9098], ["S", "2e", 0.6949, 0.25, 0.2535], ["S", "2e", 0.7668, 0.25, 0.7218]], "relaxed_in": "r²SCAN", "starting_structure": "a calculated one from the Alexandria database"}, "values": {"band_gap_eV": 2.65, "gap_type": "direct", "valence_top_at": "near k = (0.27, 0, −0.05)", "conduction_bottom_at": "near k = (0.27, 0, −0.05)", "least_direct_gap_eV": 2.65, "band_gap_with_spin_orbit_eV": 2.03, "gap_type_with_spin_orbit": "indirect", "least_direct_gap_with_spin_orbit_eV": 2.08}, "ground_state": {"method": "r²SCAN", "program": "dft", "energy_above_hull_meV_per_atom": 24, "band_gap_eV": 2.2, "band_gap_with_spin_orbit_eV": 1.63, "magnetic_order": "none"}, "run_times": {"this_property": ["HSE06 single point with band energies (20 atoms, 20 k-points, bands at 6 k-points): 31 s on 32 vCPUs (AMD EPYC).", "HSE06 single point with band energies (20 atoms, 12 k-points, bands at 3 k-points): 26 s on 16 vCPUs (AMD EPYC).", "HSE06+SOC single point with band energies (20 atoms, 12 k-points, bands at 3 k-points): 1.9 min on 32 vCPUs (AMD EPYC).", "Together these used 83 vCPU-minutes."]}}